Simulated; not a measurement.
{"formula": "Mn3Al4Cr2O12", "space_group": "C2/m", "property": "relaxed structure and formation energy", "method": {"name": "r²SCAN+U (U = 1.7 eV on Mn and 1 eV on Cr)", "program": "dft", "known_error": "On oxides and halides with a U in our tests, it missed measured formation enthalpies by 0.03 eV per atom and volumes by 1% on average. Its competing phases and elements may have used any of our builds. Put on one zero, their energies agreed within 0.13 meV per atom in nine of ten, but about one magnetic run in fifty ended in another state."}, "notes": ["A learned potential took the relaxation's first steps, and DFT finished it. No distortion of lower symmetry was looked for, except any that an order of spins or orbitals brings, so the crystal may be unstable against one.", "The hull is built from a list of measured and predicted phases of these elements, in the same method. Most of those were relaxed by a learned potential and then loosely by DFT, which in a few left the potential's cell as it was.", "The energies of the metals with a U, and of O₂, F₂ and Cl₂, each have a shift that is fitted to measured formation enthalpies.", "A label such as Mn1 counts that element's sites, in the structure's order.", "The formation energy is relative to Mn's fitted energy, fcc Al, Cr's fitted energy and O₂'s fitted energy.", "Our list of phases has no other structure of this formula, so none was compared.", "In our tests on oxides, the gap in r²SCAN with a U missed measured ones by 0.5 eV on average, and was about as often too wide as too narrow.", "r²SCAN+U can choose the wrong magnetic order, or give one to a crystal that really has none."], "caution": "Some of these results are doubtful; see the notes after them.", "values": {"formation_energy_eV_per_atom": -2.799, "energy_above_hull_meV_per_atom": 0, "band_gap_eV": 3.31, "density_g_per_cm3": 4.43, "volume_Å3_per_atom": 10.15, "magnetic_order": "antiferromagnetic", "kind_of_order_is_decided_in_this_method": true, "net_moment_μB_per_formula_unit": 0.0, "dimensions_of_bonding": 3, "is_polar": false, "nearest_neighbours_Å": {"Al–O": 1.91, "Cr–O": 2.0, "Mn–O": 2.02}, "neighbours": {"Mn1, Mn2 and Mn3": "4 O at 2.02 to 2.03 Å [MnO₄ tetrahedron, angles 102 to 115°]", "Al1, Al2 and Al3": "6 O at 1.91 to 1.94 Å [AlO₆ octahedron, angles 82 to 98°]", "Cr1, Cr2 and Cr3": "6 O at 2.00 to 2.01 Å [CrO₆ octahedron, angles 79 to 101°]", "O1, O4, O5, O6, O8 and O9": "2 Al at 1.92 to 1.93 Å, 1 Cr at 2.00 to 2.01 Å and 1 Mn at 2.02 to 2.03 Å", "O2 and O3": "3 Al at 1.93 to 1.94 Å and 1 Mn at 2.03 Å", "O7": "1 Al at 1.91 Å, 2 Cr at 2.00 Å and 1 Mn at 2.02 Å"}, "shortest_distances_of_other_pairs_Å": {"Al–Al": 2.89, "Al–Cr": 2.93, "Cr–Cr": 2.98, "Mn–Cr": 3.37, "Mn–Al": 3.41, "Mn–Mn": 3.52}, "lowest_mixture_of_other_formulas": [{"formula": "MnAlCrO4", "space_group": "Imma", "share_of_atoms": 0.667, "formation_energy_eV_per_atom": -2.685, "structure_is_by_analogy": true}, {"formula": "MnAl2O4", "space_group": "Fd-3m", "share_of_atoms": 0.333, "formation_energy_eV_per_atom": -3.024, "structure_is_from": "the Materials Project"}], "energy_above_that_mixture_meV_per_atom": -1}, "structure": {"cell": {"a": 19.451, "b": 5.79, "c": 8.305, "beta": 114.32}, "sites": [["Mn", "4i", 0.0836, 0, 0.7129], ["Mn", "4i", 0.2474, 0, 0.6215], ["Mn", "4i", 0.4173, 0, 0.0465], ["Al", "4e", 0.25, 0.25, 0], ["Al", "4i", 0.1666, 0, 0.1642], ["Al", "8j", 0.0849, 0.2495, 0.3316], ["Cr", "2a", 0, 0, 0], ["Cr", "2d", 0, 0.5, 0.5], ["Cr", "4i", 0.3321, 0, 0.3337], ["O", "4i", 0.0135, 0, 0.2525], ["O", "4i", 0.1567, 0, 0.3859], ["O", "4i", 0.1776, 0, 0.9428], ["O", "4i", 0.3208, 0, 0.0826], ["O", "4i", 0.3444, 0, 0.5859], ["O", "4i", 0.4866, 0, 0.728], ["O", "8j", 0.0841, 0.272, 0.5607], ["O", "8j", 0.0864, 0.2208, 0.1029], ["O", "8j", 0.2464, 0.2219, 0.2263]], "relaxed_in": "r²SCAN+U (U = 1.7 eV on Mn and 1 eV on Cr)", "before_relaxation": {"source": "a guess, made by putting other elements into another crystal's structure, and relaxing or resizing it with learned potentials", "space_group": "C2/m", "cell": {"a": 19.43, "b": 5.793, "c": 8.275, "beta": 114.4}, "sites": [["Mn", "4i", 0.0844, 0, 0.7135], ["Mn", "4i", 0.2479, 0, 0.6188], ["Mn", "4i", 0.4183, 0, 0.0477], ["Al", "4e", 0.25, 0.25, 0], ["Al", "4i", 0.1668, 0, 0.1655], ["Al", "8j", 0.0842, 0.2495, 0.3319], ["Cr", "2a", 0, 0, 0], ["Cr", "2d", 0, 0.5, 0.5], ["Cr", "4i", 0.3327, 0, 0.3334], ["O", "4i", 0.0125, 0, 0.2518], ["O", "4i", 0.1556, 0, 0.3862], ["O", "4i", 0.1778, 0, 0.9445], ["O", "4i", 0.3209, 0, 0.0805], ["O", "4i", 0.3451, 0, 0.5858], ["O", "4i", 0.4867, 0, 0.7275], ["O", "8j", 0.0836, 0.2712, 0.5615], ["O", "8j", 0.0863, 0.2217, 0.1033], ["O", "8j", 0.2472, 0.2224, 0.2284]]}}, "notes_on_the_results": {"notes": ["Through its 4 O, Mn1 shares corners with 7 Al and 5 Cr. Through its 4 O, Mn2 shares corners with 9 Al and 3 Cr. Through its 4 O, Mn3 shares corners with 8 Al and 4 Cr. Through their 6 O, Al1 and Al2 each share edges with 4 Al and 2 Cr, and corners with 6 Mn. Through its 6 O, Al3 shares edges with 3 Al and 3 Cr, and corners with 6 Mn. Through its 6 O, Cr1 shares edges with 6 Al, and corners with 6 Mn. Through its 6 O, Cr2 shares edges with 4 Al and 2 Cr, and corners with 6 Mn. Through its 6 O, Cr3 shares edges with 5 Al and 1 Cr, and corners with 6 Mn.", "The relaxed crystal is itself among the listed phases, one built by analogy with a form of Zn₃Al₄Cr₂O₁₂.", "In rougher runs, whose k-points may differ, another magnetic order lies only 2.2 meV per Mn or Cr atom above the one that is given, and has a gap in r²SCAN+U that is about 0.5 eV narrower.", "Occupations of the d shells' natural orbitals, out of 1 for each spin, with U = 1 eV on Cr and 1.7 eV on Mn: Mn1, majority 1.00 × 2, 0.99 × 2, 0.98 and minority 0.08 × 2, 0.07, 0.03 × 2; Mn2, majority 1.00 × 2, 0.99, 0.98 × 2 and minority 0.08 × 2, 0.07, 0.03 × 2; Mn3, majority 1.00 × 2, 0.99, 0.98 × 2 and minority 0.08 × 2, 0.07, 0.03 × 2; Cr1, majority 0.99 × 3, 0.32, 0.31 and minority 0.25, 0.24, 0.09, 0.07 × 2. Other sites are left out.", "Whether the band gap is direct is left open, since the calculated cell, of 84 atoms, is nearly 6 copies of a smaller one, whose bands it folds together."]}, "run_times": {"relaxation_and_ground_state": ["The learned potential PET-OMat, first guess at the structure, which DFT may not use (42 atoms): 14 s on 4 vCPUs (AMD EPYC).", "r²SCAN+U single point, 72 runs (spin-polarised): from 8 s (42 atoms, 16 k-points, light settings) to 98 s (84 atoms, 64 k-points) on 16 vCPUs, summing to 19 min.", "r²SCAN+U relaxation, 5 runs (spin-polarised): from 19 s (42 atoms, 24 k-points, 4 steps) to 2.2 min (84 atoms, 64 k-points, 4 steps) on 16 vCPUs (AMD EPYC), summing to 4.3 min.", "r²SCAN+U single point with band energies, 2 runs (84 atoms, 64 k-points, spin-polarised): 62 s (bands at 5 k-points) and 2.0 min (bands at 41 k-points) on 16 vCPUs (AMD EPYC).", "Together these used 7.0 vCPU-hours."]}}